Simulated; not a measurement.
{"formula": "MgCr2O2(PO4)2", "space_group": "P-1", "property": "effective masses", "method": {"name": "r²SCAN+U without spin–orbit coupling or phonons, as the bare bands' conductivity masses, averaged over each edge's carriers at 300 K", "program": "The DFT code and BoltzTraP2 26.3.1", "known_error": "We have no test on magnets, whose masses depend strongly on the functional and the U."}, "notes": ["A carrier's mass is the harmonic mean over directions.", "The distance to the next band is the least at one k-point, among the states within 0.1 eV of the edge.", "A density-of-states mass is that of one band with both spins which would hold as many carriers.", "The moments are held in their order, which a real crystal may have lost at 300 K. Another order, even of nearly the same energy, can halve or double a heavy mass.", "Values are capped at 50 mₑ. A heavier mass is only rough, and the interpolation's noise can make it far too light.", "These masses can depend strongly on the U, and with the same U two codes differed by a quarter in one of our tests. Real carriers in such a crystal may hop as small polarons, which are left out.", "Coordinates of k are in the reciprocal axes of the conventional cell.", "The remaining notes are on the crystal's structure and ground state.", "r²SCAN+U can choose the wrong magnetic order, or give one to a crystal that really has none."], "caution": "Some of these results are doubtful; see the notes after them.", "values": {"electron_mass_mₑ": 3.0, "electron_masses_by_direction_mₑ": {"along c": 1.1, "at 20° from a": 16, "at 9° from the normal to the ac plane": "over 50"}, "electron_density_of_states_mass_mₑ": 4.4, "effective_density_of_conduction_states_at_300_K_per_cm3": 2.3e+20, "conduction_bottom_at": "zone-boundary point k = (0.5, 0, 0)", "distance_to_the_next_conduction_band_of_its_spin_eV": 0.9, "distance_to_the_conduction_bottom_of_the_other_spin_eV": 1.97, "hole_mass_mₑ": 2.6, "hole_masses_by_direction_mₑ": {"at 3° from c": 0.99, "at 4° from the normal to the bc plane": 12, "at 7° from the normal to the ac plane": 22}, "hole_density_of_states_mass_mₑ": 5.6, "effective_density_of_valence_states_at_300_K_per_cm3": 3.4e+20, "valence_top_at": "near k = (0.13, 0, −0.46)", "distance_to_the_next_valence_band_of_its_spin_eV": 0.03, "distance_to_the_valence_top_of_the_other_spin_eV": 0.75}, "structure": {"cell": {"a": 5.043, "b": 5.288, "c": 6.925, "alpha": 109.5, "beta": 108.58, "gamma": 93.74}, "sites": [["Mg", "1a", 0, 0, 0], ["Cr", "1c", 0, 0.5, 0], ["Cr", "1g", 0, 0.5, 0.5], ["P", "2i", 0.3645, 0.1478, 0.73], ["O", "2i", 0.0451, 0.3895, 0.2303], ["O", "2i", 0.2399, 0.2345, 0.9166], ["O", "2i", 0.2435, 0.8516, 0.5844], ["O", "2i", 0.3172, 0.3491, 0.6123], ["O", "2i", 0.309, 0.8236, 0.1617]], "relaxed_in": "r²SCAN+U (U = 1 eV on Cr)", "starting_structure": "a calculated one from the Materials Project"}, "ground_state": {"method": "r²SCAN+U", "program": "dft", "energy_above_hull_meV_per_atom": 76, "magnetic_order": "ferromagnetic"}, "notes_on_the_results": {"notes": ["Electrons, whose edge lies at the zone-boundary point k = (0.5, 0, 0): 1.07 mₑ along c, 15.9 at 20° from a and 78 at 9° from the normal to the ac plane, with a harmonic mean of 2.96. Their density-of-states mass, that of one band with both spins which would hold as many carriers as all their valleys do, is 4.35 mₑ. At the edge's own wavevector, the next band of its spin lies 1.12 eV higher. Among the states within 0.1 eV of the edge, that vertical distance falls to about 0.90 eV. The other spin's edge lies about 1.97 eV higher.", "HSE06 puts the valence top at zone-boundary point k = (0, 0.5, −0.5), so the holes' masses may differ from these.", "The gap of these bands, 0.26 eV, is well under HSE06's, 1.22, but HSE06 can overstate the gaps of such compounds, so either may be the nearer.", "The real crystal may be a metal, without these band edges.", "A check of the slopes at some points suggests that the interpolation makes the holes about 12% too heavy.", "The remaining notes are on the crystal's structure and ground state.", "Another structure of this formula, one from the Materials Project in space group P1, lies 40 meV per atom below the crystal.", "In our tests on oxides of tetravalent or pentavalent Cr, so narrow a gap in r²SCAN with a U was typically a quarter of HSE06's. So it may be several times too narrow, though the only one that we could set against measurement was too wide."]}, "run_times": {"this_property": ["r²SCAN+U single point with band energies, 6 runs (15 atoms, 288 k-points, spin-polarised): from 12 s (bands at 1 k-point) to 82 s (bands at 300 k-points) on 16 vCPUs, summing to 3.0 min.", "BoltzTraP2, band interpolation and Boltzmann transport (15 atoms, 6 bands, 702 irreducible k-points): 13 s on 4 vCPUs (AMD EPYC).", "Together these used 49 vCPU-minutes."]}}